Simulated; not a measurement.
{"formula": "Cu3Zn(P2O7)2", "space_group": "P2_1/c", "property": "effective masses", "method": {"name": "r²SCAN without spin–orbit coupling or phonons, as the bare bands' conductivity masses, averaged over each edge's carriers at 300 K", "program": "The DFT code and BoltzTraP2 26.3.1"}, "notes": ["A carrier's mass is the harmonic mean over directions.", "The distance to the next band is the least at one k-point, among the states within 0.1 eV of the edge.", "The moments are held in their order, which a real crystal may have lost at 300 K. Another order, even of nearly the same energy, can halve or double a heavy mass.", "Values are capped at 50 mₑ. A heavier mass is only rough, and the interpolation's noise can make it far too light.", "The remaining notes are on the crystal's structure and ground state.", "r²SCAN can choose the wrong magnetic order, or give one to a crystal that really has none."], "caution": "Some of these results are doubtful; see the notes after them.", "values": {"electron_mass_mₑ": "over 50", "electron_masses_by_direction_mₑ": {"at 5° from c": "over 50", "along b": "over 50", "at 5° from the normal to the bc plane": "over 50"}, "electron_density_of_states_mass_mₑ": 19, "effective_density_of_conduction_states_at_300_K_per_cm3": 2.1e+21, "distance_to_the_next_conduction_band_of_its_spin_eV": 0.0, "hole_mass_mₑ": "over 50", "hole_masses_by_direction_mₑ": {"along b": 50, "at 2° from the normal to the ab plane": "over 50", "at 2° from a": "over 50"}, "hole_density_of_states_mass_mₑ": 24, "effective_density_of_valence_states_at_300_K_per_cm3": 3e+21, "distance_to_the_next_valence_band_of_its_spin_eV": 0.0}, "structure": {"cell": {"a": 7.083, "b": 7.808, "c": 9.255, "beta": 107.1}, "sites": [["Cu", "2a", 0, 0, 0], ["Cu", "4e", 0.1724, 0.1339, 0.5035], ["Zn", "2b", 0.5, 0, 0], ["P", "4e", 0.1157, 0.7147, 0.8016], ["P", "4e", 0.4276, 0.0395, 0.3007], ["O", "4e", 0.0088, 0.5955, 0.8786], ["O", "4e", 0.0259, 0.7108, 0.6275], ["O", "4e", 0.1494, 0.6088, 0.374], ["O", "4e", 0.3335, 0.6408, 0.8272], ["O", "4e", 0.3455, 0.1795, 0.3789], ["O", "4e", 0.3541, 0.5126, 0.1453], ["O", "4e", 0.357, 0.0713, 0.1276]], "relaxed_in": "r²SCAN", "starting_structure": "a calculated one from the Materials Project"}, "ground_state": {"method": "r²SCAN", "program": "dft", "energy_above_hull_meV_per_atom": 52, "magnetic_order": "antiferromagnetic"}, "notes_on_the_results": {"notes": ["Electrons: 83 mₑ at 5° from c, 270 along b and 1000 at 5° from the normal to the bc plane, with a harmonic mean of 180. Their density-of-states mass, with all bands and valleys, is 18.9 mₑ. At the edge's own wavevector, the next band of its spin lies 0.01 eV higher. Among the states within 0.1 eV of the edge, that vertical distance falls to zero.", "Holes: 49.8 mₑ along b, 110 at 2° from the normal to the ab plane and 480 at 2° from a, with a harmonic mean of 97. Their density-of-states mass, with all bands and valleys, is 24.2 mₑ. Two bands of one spin meet at the edge, to within 5 meV.", "The gap of these bands, 1.20 eV, is well under HSE06's, 3.93, but HSE06 can overstate the gaps of such compounds, so either may be the nearer.", "The magnetic cell is twice as large as the crystal's primitive cell. That folds the bands, so the next band can be the same one, brought from another wavevector.", "The interpolation failed our checks on a uniform k-mesh of 60 points, so these masses are from one of 150, with any finer points near the band edges.", "A check of the slopes at some points suggests that the interpolation makes the electrons about 12% too heavy.", "The remaining notes are on the crystal's structure and ground state.", "Without a U, the gap in r²SCAN of a compound with moments on an open d shell can be several times too narrow."], "on_the_method": {"known_error": "We have no test on magnets or on bands as narrow as its electrons' and holes', whose masses depend strongly on the functional, and whose real carriers often hop as small polarons."}}, "run_times": {"this_property": ["r²SCAN single point with band energies, 17 runs (88 atoms, 48 k-points, spin-polarised): from 50 s (bands at 1 k-point) to 6.8 min (bands at 108 k-points) on 16 vCPUs (AMD EPYC), summing to 68 min.", "BoltzTraP2, band interpolation and Boltzmann transport, 2 runs (88 atoms, 24 bands): 3 s (22 irreducible k-points) and 4 s (129 irreducible k-points) on 4 vCPUs (AMD EPYC).", "Together these used 18 vCPU-hours."]}}